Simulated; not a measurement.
{"formula": "Cr4Mn5", "space_group": "I4/mmm", "property": "electric field gradients and quadrupole couplings", "method": {"name": "r²SCAN", "program": "dft", "known_error": "In our tests on 74 crystals, none a known magnet or with a U, 83 quadrupole couplings lay typically 10% from the measured ones, but small ones can be far off, and in four salts with nearly degenerate d orbitals Fe's Mössbauer splittings were mostly 1.6 to 3 times too large."}, "notes": ["The gradients are for atoms at rest. Vzz is the tensor's principal value of largest size. A coupling is the size of eQVzz/h, for the isotope's tabulated quadrupole moment Q (Stone, IAEA, INDC(NDS)-0833, 2021). A site's number counts its element's sites in the structure's order.", "The gradients are those of the magnetic state, whose order, uneven filling of the orbitals or slight distortion can give a site a gradient or an asymmetry that the structure's symmetry forbids. Where it makes a site's atoms differ, the largest is given. An NQR line leaves out the hyperfine field of that order, which would split it.", "The remaining notes are on the crystal's structure and ground state.", "r²SCAN puts the magnetic metals Cr, Fe and Co too low in energy beside many of their compounds, so one that has been made can seem unstable, most of all where that element is among its competing phases.", "r²SCAN can give a metal moments that are too large, or that the real one lacks, and can choose the wrong order.", "r²SCAN's large moments on Cr or Mn made several metals' volumes over 5% too large in our tests."], "caution": "Some of these results are doubtful; see the notes after them.", "values": {"sites": {"Cr": {"Vzz_1e21_V_per_m2": -0.24, "asymmetry": 0.31, "isotope": "53Cr", "quadrupole_coupling_size_MHz": 0.856, "highest_NQR_line_MHz": 0.435}, "Mn1": {"Vzz_1e21_V_per_m2": 0.84, "asymmetry": 0.0, "Vzz_axis": "along c", "isotope": "55Mn", "quadrupole_coupling_size_MHz": 6.71, "highest_NQR_line_MHz": 2.01}, "Mn2": {"Vzz_1e21_V_per_m2": -0.59, "asymmetry": 0.96, "Vzz_axis": "at right angles to c", "isotope": "55Mn", "quadrupole_coupling_size_MHz": 4.68, "highest_NQR_line_MHz": 1.24}}}, "structure": {"cell": {"a": 9.266, "c": 2.989}, "sites": [["Cr", "8i", 0.3346, 0, 0], ["Mn", "2a", 0, 0, 0], ["Mn", "8h", 0.3323, 0.3323, 0]], "relaxed_in": "r²SCAN", "starting_structure": "a calculated one from the Alexandria database"}, "ground_state": {"method": "r²SCAN", "program": "dft", "energy_above_hull_meV_per_atom": 30, "magnetic_order": "antiferromagnetic"}, "notes_on_the_results": {"notes": ["By Löwdin's projections, Mn1's d orbitals hold 5.57 electrons, and dxy + dx²−y² − (dxz + dyz)/2 − dz² is +0.02, with z along the axis of Vzz; Mn2's d orbitals hold 5.57 electrons, and dxy + dx²−y² − (dxz + dyz)/2 − dz² is −0.04, with z along the axis of Vzz. These counts move charge from anions to cations, so they compare only between sites with like neighbours, and to about 0.03 electron. A positive imbalance makes Vzz more positive, but uneven p orbitals, which aren't counted, often outweigh it.", "At Cr, a coarser mesh of k-points may change the gradient by up to a quarter, or by 0.04 × 10²¹ V/m² where it is small.", "Where the asymmetry is near 1, Vzz's sign and axis say little."]}, "run_times": {"this_property": ["r²SCAN single point with electric field gradients, 2 runs (18 atoms, spin-polarised): 34 s (352 k-points) and 52 s (700 k-points) on 16 vCPUs (Intel Xeon).", "r²SCAN single point (18 atoms, 352 k-points, spin-polarised): 29 s on 16 vCPUs (AMD EPYC).", "Together these used 31 vCPU-minutes."]}}